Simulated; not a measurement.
{"formula": "Mn4Se2S3", "space_group": "C2/m", "property": "relaxed structure and formation energy", "method": {"name": "r²SCAN", "program": "dft", "known_error": "On magnetic metals in our tests, it missed measured formation enthalpies by 0.08 eV per atom and volumes by 2% on average. Its competing phases and elements may have used any of our builds. Put on one zero, their energies agreed within 0.13 meV per atom in nine of ten, but about one magnetic run in fifty ended in another state."}, "notes": ["A learned potential took the relaxation's first steps, and DFT finished it. No distortion of lower symmetry was looked for, except any that an order of spins or orbitals brings, so the crystal may be unstable against one.", "The hull is built from a list of measured and predicted phases of these elements, in the same method. Most of those were relaxed by a learned potential and then loosely by DFT, which in a few left the potential's cell as it was.", "In our tests the cohesive energies of 22 transition metals missed by 0.4 eV per atom on average, and a compound carries its elements' errors in proportion.", "The states at the Fermi level are averaged over about 0.1 eV.", "A label such as Mn1 counts that element's sites, in the structure's order.", "Our list of phases has no other structure of this formula, so none was compared.", "Without a U, r²SCAN can turn an insulating sulfide or selenide with moments into a metal, as r²SCAN did GaV₄S₈ in our tests, though most such metals had no gap in HSE06 either.", "r²SCAN can give a metal moments that are too large, or that the real one lacks, and can choose the wrong order.", "r²SCAN's large moments on Mn made several metals' volumes over 5% too large in our tests."], "values": {"formation_energy_eV_per_atom": -0.914, "energy_above_hull_meV_per_atom": 58, "cohesive_energy_eV_per_atom": 3.9, "band_gap_eV": 0.0, "states_at_fermi_level_per_eV_per_atom": 0.3, "unenhanced_sommerfeld_coefficient_mJ_per_K2_per_mol_of_atoms": 0.7, "density_g_per_cm3": 4.61, "volume_Å3_per_atom": 18.95, "magnetic_order": "antiferromagnetic", "kind_of_order_is_decided_in_this_method": true, "net_moment_μB_per_formula_unit": 0.0, "dimensions_of_bonding": 3, "is_polar": false, "nearest_neighbours_Å": {"Mn–S": 2.5, "Mn–Se": 2.53}, "neighbours": {"Mn1": "3 S (2 at 2.51 and 1 at 2.63 Å) and 3 Se (2 at 2.53 and 1 at 2.67 Å) [MnS₃Se₃ octahedron, angles 88 to 94°]", "Mn2": "5 S (1 at 2.50, 2 at 2.54 and 2 at 2.57 Å) and 1 Se at 2.61 Å [MnS₅Se octahedron]", "Se": "4 Mn (2 at 2.53, 1 at 2.61 and 1 at 2.67 Å)", "S1": "6 Mn (4 at 2.57 and 2 at 2.63 Å)", "S2": "5 Mn (1 at 2.50, 2 at 2.51 and 2 at 2.54 Å)"}, "shortest_distances_of_other_pairs_Å": {"Mn–Mn": 3.56}, "lowest_mixture_of_other_formulas": [{"formula": "MnS", "space_group": "F-43m", "share_of_atoms": 0.667, "formation_energy_eV_per_atom": -1.12, "structure_is_from": "the Materials Project"}, {"formula": "MnSe2", "space_group": "P-3m1", "share_of_atoms": 0.333, "formation_energy_eV_per_atom": -0.675, "structure_is_by_analogy": true}], "energy_above_that_mixture_meV_per_atom": 58}, "structure": {"cell": {"a": 12.07, "b": 3.57, "c": 8.985, "beta": 118.25}, "sites": [["Mn", "4i", 0.2015, 0, 0.2972], ["Mn", "4i", 0.3977, 0, 0.1013], ["Se", "4i", 0.399, 0, 0.6062], ["S", "2a", 0, 0, 0], ["S", "4i", 0.2108, 0, 0.8133]], "relaxed_in": "r²SCAN", "before_relaxation": {"source": "a calculated one from the Alexandria database", "space_group": "C2/m", "cell": {"a": 11.922, "b": 3.558, "c": 8.853, "beta": 118.49}, "sites": [["Mn", "4i", 0.2014, 0, 0.2959], ["Mn", "4i", 0.3967, 0, 0.0988], ["Se", "4i", 0.3999, 0, 0.6049], ["S", "2a", 0, 0, 0], ["S", "4i", 0.2089, 0, 0.8097]]}}, "notes_on_the_results": {"notes": ["Through its 3 Se and 3 S, Mn1 shares edges with 9 Mn, and corners with 4 Mn (Mn–S/Se–Mn 174 to 180°). Through its 1 Se and 5 S, Mn2 shares edges with 10 Mn, and corners with 5 Mn (Mn–S/Se–Mn 174 to 180°).", "The formation energy is relative to antiferromagnetic δ-Mn (lower in r²SCAN than its usual form), trigonal Se and orthorhombic S₈.", "The MnS in the mixture lies 45 meV per atom below its usual form, which is in space group Fm-3m (COD 9008675).", "The MnSe₂ in the mixture lies 46 meV per atom below a measured form, which is in space group Pa-3 (COD 1010097).", "In its magnetic order, a distortion strains the crystal by up to 0.6% and shifts atoms by up to 0.02 Å, which is averaged out in the structure that is given. Before that averaging, Mn2 has 5 S at 2.50 to 2.59 Å.", "Its electrons could fill whole bands, but these overlap the next by at least 0.75 eV."]}, "run_times": {"relaxation_and_ground_state": ["The learned potential PET-OMat, first guess at the structure, which DFT may not use (9 atoms): 8 s on 4 vCPUs (AMD EPYC).", "r²SCAN single point (9 atoms, 81 k-points, spin-polarised): 12 s on 4 vCPUs (Intel Xeon).", "r²SCAN single point, 36 runs (spin-polarised): from 8 s (9 atoms, 288 k-points, light settings) to 64 s (18 atoms, 324 k-points) on 16 vCPUs, summing to 12 min.", "r²SCAN relaxation, 9 runs (spin-polarised): from 29 s (18 atoms, 120 k-points, 7 steps) to 76 s (18 atoms, 324 k-points, 4 steps) on 16 vCPUs, summing to 6.8 min.", "r²SCAN single point with band energies (18 atoms, 324 k-points, bands at 357 k-points, spin-polarised): 96 s on 16 vCPUs (AMD EPYC).", "Together these used 5.4 vCPU-hours."]}}